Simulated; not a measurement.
{"formula": "HgOsCl5", "space_group": "P-1", "property": "a calculation that gave no result", "of": {"calculation": "the spins' linear response", "settings": {"transition": "Curie", "functional": "r2SCAN"}}, "method": {"name": "the spins' linear response, for the crystal as relaxed in r²SCAN+rVV10", "program": "dft"}, "notes": ["The remaining notes are on the crystal's structure and ground state.", "Without a U, r²SCAN+rVV10 can turn an insulating oxide or halide with moments into a metal.", "r²SCAN+rVV10 can give a metal moments that are too large, or that the real one lacks, and can choose the wrong order."], "caution": "The crystal's structure or ground state is in some doubt; see the notes after the results.", "structure": {"cell": {"a": 5.653, "b": 6.575, "c": 10.89, "alpha": 76.86, "beta": 66.72, "gamma": 74.41}, "sites": [["Hg", "2i", 0.151, 0.6867, 0.5591], ["Os", "1a", 0, 0, 0], ["Os", "1d", 0.5, 0, 0], ["Cl", "2i", 0.141, 0.1613, 0.5531], ["Cl", "2i", 0.1117, 0.2549, 0.0794], ["Cl", "2i", 0.2489, 0.7337, 0.1102], ["Cl", "2i", 0.3979, -0.0124, 0.8119], ["Cl", "2i", 0.4177, 0.5106, 0.681]], "relaxed_in": "r²SCAN+rVV10", "starting_structure": "a calculated one from the Alexandria database"}, "ground_state": {"method": "r²SCAN+rVV10", "program": "dft", "energy_above_hull_meV_per_atom": 72, "magnetic_order": "ferromagnetic"}, "notes_on_the_results": {"notes": ["The calculation in r²SCAN gave no ordering temperature. In this calculation the moments die, so there is nothing to couple.", "The remaining notes are on the crystal's structure and ground state.", "The crystal's relaxation moved far from the starting structure.", "Spin–orbit coupling takes the ground state's density of states at the Fermi level from 0.24 to 0.33 per eV per atom.", "Spin–orbit coupling takes the ground state's largest spin moment from 0.21 to 0.13 μB."]}, "run_times": {"this_calculation": ["r²SCAN single point (14 atoms, 48 k-points, spin-polarised, light settings): 7 s on 16 vCPUs (AMD EPYC)."]}}